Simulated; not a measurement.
{"formula": "La4CoSn", "space_group": "C2/m", "property": "Mössbauer parameters", "of": {"nucleus": "119Sn"}, "method": {"name": "r²SCAN", "program": "dft", "known_error": "In our tests its isomer shifts missed 27 measured ones by 0.12 mm/s on average, and its splittings were typically a quarter off, and too large for tin(II)."}, "notes": ["The parameters are for atoms at rest. Velocities are for the γ ray of 23.87 keV. The splitting has the sign of eQVzz, for the excited level's tabulated quadrupole moment Q of −132 mb (Stone, IAEA, INDC(NDS)-0833, 2021).", "The hyperfine field rests on the calculated magnetic order, leaves out its orbital and dipolar parts, and isn't given as a value. At Sb in Pd₂MnSb it was 15% too large (Phys. Rev. C 13, OSTI 7362589).", "The isomer shift is against CaSnO₃ or SnO₂, from the density at the nucleus by a straight line that is fitted to the measured shifts of 27 sites. How well it ranks similar crystals hasn't been tested.", "Spin–orbit coupling is left out, which can move the gradients at and beside Sn. In our tests it moved some heavy elements' by next to nothing, and Bi's in Bi₂Se₃ by over half.", "The gradients are those of the magnetic state, whose order, uneven filling of the orbitals or slight distortion can give a site a gradient or an asymmetry that the structure's symmetry forbids.", "The remaining notes are on the crystal's structure and ground state.", "r²SCAN puts the magnetic metals Cr, Fe and Co too low in energy beside many of their compounds, so one that has been made can seem unstable, most of all where that element is among its competing phases."], "caution": "The crystal's structure or ground state is in some doubt; see the notes after the results.", "values": {"sites": {"Sn": {"isomer_shift_mm_per_s": 1.82, "quadrupole_splitting_mm_per_s": -0.33, "Vzz_1e21_V_per_m2": 3.94, "asymmetry": 0.26, "Vzz_axis": "towards a neighbouring La", "contact_hyperfine_field_T": null}}}, "structure": {"cell": {"a": 17.314, "b": 7.108, "c": 6.18, "beta": 108.78}, "sites": [["La", "4g", 0, 0.2437, 0], ["La", "4i", 0.2993, 0, 0.7986], ["La", "8j", 0.1174, 0.2455, 0.6058], ["Co", "4i", 0.4654, 0, 0.6501], ["Sn", "4i", 0.1928, 0, 0.1987]], "relaxed_in": "r²SCAN", "starting_structure": "a calculated one from the Alexandria database"}, "ground_state": {"method": "r²SCAN", "program": "dft", "energy_above_hull_meV_per_atom": 41, "magnetic_order": "ferromagnetic", "kind_of_order_is_decided_in_this_method": false}, "notes_on_the_results": {"notes": ["At Sn the calculation gives a contact hyperfine field of +0.6 T, counted as positive along the crystal's net spin moment.", "By Löwdin's projections, Sn's valence shell holds 1.42 s and 3.09 p electrons, of which the p orbital along the axis of Vzz holds 1.01 electrons, and the two across it 1.04 each on average. These counts move charge from anions to cations, so they compare only between sites with like neighbours, and to about 0.03 electron. In our tests an imbalance of under 0.2 electron followed the gradient poorly. In a few test crystals an s electron was worth about +3.6 mm/s of shift, and a p electron −0.4.", "The remaining notes are on the crystal's structure and ground state.", "The magnetic order is undecided, since the lowest states are too close to rank with confidence. DFT often gives a metal weak moments that the real one lacks, so this one's may not be real."]}, "run_times": {"this_property": ["r²SCAN single point with electric field gradients, 2 runs (12 atoms, spin-polarised): 95 s (243 k-points) and 3.1 min (540 k-points) on 16 vCPUs (AMD EPYC).", "r²SCAN single point (12 atoms, 243 k-points, spin-polarised): 1.8 min on 16 vCPUs (AMD EPYC).", "Together these used 1.7 vCPU-hours."]}}